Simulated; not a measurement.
{"formula": "CaRhAs2", "space_group": "Cmcm", "property": "plasma frequency and Fermi velocity", "method": {"name": "r²SCAN", "program": "The DFT code and BoltzTraP2 26.3.1", "known_error": "In our tests on 28 metals, its plasma frequencies missed the measured ones by 13% in the median and were mostly too high, most of all in the magnets Fe and FeSn, at 1.7 and 2.6 times the measured."}, "notes": ["BoltzTraP2 interpolated the bands from 11180 irreducible k-points. The sums over the Fermi surface are at 300 K, without spin–orbit coupling. The plasma frequency is Drude's, unscreened. All electrons are taken to have one mean free path λ, which isn't calculated. Correlations that make electrons heavier are left out."], "values": {"plasma_frequency_eV": 4.08, "rms_fermi_velocity_1e5_m_per_s": 6.14, "resistivity_times_mean_free_path_1e-16_ohm_m2": 19.5, "lowest_plasma_frequency_eV": 2.06, "highest_plasma_frequency_eV": 4.88, "resistivity_times_mean_free_path_along_best_axis_1e-16_ohm_m2": 13.5, "resistivity_times_mean_free_path_along_worst_axis_1e-16_ohm_m2": 72.8}, "structure": {"cell": {"a": 4.199, "b": 16.488, "c": 4.625}, "sites": [["Ca", "4c", 0, 0.1051, 0.25], ["Rh", "4c", 0, 0.3173, 0.25], ["As", "4c", 0, 0.4633, 0.25], ["As", "4c", 0, 0.7394, 0.25]], "relaxed_in": "r²SCAN", "starting_structure": "a calculated one from the Alexandria database"}, "ground_state": {"method": "r²SCAN", "program": "dft", "energy_above_hull_meV_per_atom": 92, "magnetic_order": "none"}, "notes_on_the_results": {"notes": ["The plasma frequency is 4.88 eV along a, 4.68 along c and 2.06 along b, with a root mean square of 4.08. On their own k-mesh, these sums have 0.34 states per eV and atom at the Fermi level.", "The resistivity times λ is 13.5 × 10⁻¹⁶ Ω m² along a, 15.1 along c and 72.8 along b, with a harmonic mean of 19.5.", "The remaining notes are on the crystal's structure and ground state.", "Another structure of this formula, one from Alexandria in space group Pnma, lies 40 meV per atom below the crystal."]}, "run_times": {"this_property": ["r²SCAN single point with band energies (8 atoms, 280 k-points, bands at 96 k-points): 31 s on 4 vCPUs (Intel Xeon).", "r²SCAN single point with band energies, 16 runs (8 atoms, 280 k-points): from 9 s (bands at 600 k-points) to 61 s (bands at 1,864 k-points) on 16 vCPUs, summing to 7.6 min.", "BoltzTraP2, band interpolation and Boltzmann transport, 4 runs (8 atoms, 5 bands): from 5 s (96 irreducible k-points) to 19 s (1,530 irreducible k-points) on 4 vCPUs (AMD EPYC), summing to 36 s.", "BoltzTraP2, band interpolation and Boltzmann transport, 2 runs (8 atoms, 5 bands): 48 s (4,048 irreducible k-points) and 7.5 min (11,180 irreducible k-points) on 32 vCPUs (AMD EPYC).", "Together these used 6.6 vCPU-hours."]}}